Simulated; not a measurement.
{"formula": "Sc4Pt3Cu", "space_group": "Pm", "property": "plasma frequency and Fermi velocity", "method": {"name": "r²SCAN", "program": "The DFT code and BoltzTraP2 26.3.1", "known_error": "In our tests on 28 metals, its plasma frequencies missed the measured ones by 13% in the median and were mostly too high, most of all in the magnets Fe and FeSn, at 1.7 and 2.6 times the measured."}, "notes": ["BoltzTraP2 interpolated the bands from 1037 irreducible k-points. The sums over the Fermi surface are at 300 K, without spin–orbit coupling. The plasma frequency is Drude's, unscreened. All electrons are taken to have one mean free path λ, which isn't calculated. Correlations that make electrons heavier are left out."], "caution": "The crystal's structure or ground state is in some doubt; see the notes after the results.", "values": {"plasma_frequency_eV": 3.32, "rms_fermi_velocity_1e5_m_per_s": 3.66, "resistivity_times_mean_free_path_1e-16_ohm_m2": 17.4, "lowest_plasma_frequency_eV": 2.52, "highest_plasma_frequency_eV": 3.98, "resistivity_times_mean_free_path_along_best_axis_1e-16_ohm_m2": 12.4, "resistivity_times_mean_free_path_along_worst_axis_1e-16_ohm_m2": 29.4}, "structure": {"cell": {"a": 5.231, "b": 4.376, "c": 6.423, "beta": 90.33}, "sites": [["Sc", "1a", 0, 0, 0], ["Sc", "1a", 0.2169, 0, 0.4894], ["Sc", "1b", 0.5022, 0.5, 0.8575], ["Sc", "1b", 0.7065, 0.5, 0.3589], ["Pt", "1a", 0.5165, 0, 0.1276], ["Pt", "1a", 0.7183, 0, 0.6446], ["Pt", "1b", 0.1891, 0.5, 0.2196], ["Cu", "1b", 0.0037, 0.5, 0.7099]], "relaxed_in": "r²SCAN", "starting_structure": "a calculated one, made by putting other elements into a structure from the Materials Project or the Crystallography Open Database and relaxing it with the learned potential PET-OMat"}, "ground_state": {"method": "r²SCAN", "program": "dft", "energy_above_hull_meV_per_atom": 19, "magnetic_order": "none"}, "notes_on_the_results": {"notes": ["The plasma frequency is 3.98 eV along c, 3.30 along b and 2.52 along a, with a root mean square of 3.32. On their own k-mesh, these sums have 0.58 states per eV and atom at the Fermi level.", "The resistivity times λ is 12.4 × 10⁻¹⁶ Ω m² normal to the ab plane, 17.4 along b and 29.4 along a, with a harmonic mean of 17.4.", "The remaining notes are on the crystal's structure and ground state.", "Another structure of this formula, one from Alexandria in space group R-3m, lies 12 meV per atom below the crystal."]}, "run_times": {"this_property": ["r²SCAN single point with band energies, 5 runs (8 atoms, 288 k-points): from 14 s (bands at 147 k-points) to 31 s (bands at 1,037 k-points) on 16 vCPUs (AMD EPYC), summing to 1.7 min.", "BoltzTraP2, band interpolation and Boltzmann transport, 3 runs (8 atoms, 6 bands): from 4 s (147 irreducible k-points) to 8 s (1,037 irreducible k-points) on 4 vCPUs (AMD EPYC), summing to 16 s.", "Together these used 29 vCPU-minutes."]}}